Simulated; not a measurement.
{"formula": "AgGaO(SO4)", "space_group": "C2/c", "property": "spin–orbit splittings at the band edges", "method": {"name": "r²SCAN with spin–orbit coupling", "program": "dft", "known_error": "In our tests on 11 semiconductors with no atom heavier than tellurium, r²SCAN's split-off energies were typically 5% under the measured ones (in Carrier and Wei, arXiv:cond-mat/0403409), while its gaps are usually too narrow, and its spin splittings have had only one test against measurement (Sakano et al., arXiv:1205.3005)."}, "notes": ["The bands, and so the gap, were made self-consistent with spin–orbit coupling, with no atom moved.", "The crystal has an inversion, which with time reversal keeps every level twofold, so no band's spins are split.", "Coordinates of k are in the reciprocal axes of the conventional cell.", "The remaining notes are on the crystal's structure and ground state.", "r²SCAN puts Cu's and Ag's filled d levels too high, so such a compound's gap is typically 0.8 to 1.5 eV too narrow, and can close."], "structure": {"cell": {"a": 6.887, "b": 8.817, "c": 6.715, "beta": 113.78}, "sites": [["Ag", "4e", 0, 0.3317, 0.25], ["Ga", "4a", 0, 0, 0], ["S", "4e", 0, 0.6816, 0.25], ["O", "4e", 0, 0.0709, 0.25], ["O", "8f", 0.0926, 0.2205, 0.6299], ["O", "8f", 0.1667, 0.4166, 0.9059]], "relaxed_in": "r²SCAN", "starting_structure": "a calculated one from the Alexandria database"}, "values": {"r²SCAN_gap_without_the_coupling_eV": 2.58, "r²SCAN_gap_with_the_coupling_eV": 2.53, "valence_top_at": "zone-boundary point k = (0, 1, 0)", "conduction_bottom_at": "Γ", "valence_spin_splitting_meV": 0, "valence_spin_splitting_coefficient_α_eV_Å": 0, "conduction_spin_splitting_meV": 0, "conduction_spin_splitting_coefficient_α_eV_Å": 0}, "ground_state": {"method": "r²SCAN", "program": "dft", "energy_above_hull_meV_per_atom": 73, "magnetic_order": "none"}, "notes_on_the_results": {"notes": ["Without the coupling, neither edge is a threefold level that lies clear of the other bands, so no split-off energy is given."]}, "run_times": {"this_property": ["r²SCAN+SOC single point with band energies (16 atoms, 48 k-points, with a search for the band edges over many further k-points): 13 s on 16 vCPUs (AMD EPYC)."]}}